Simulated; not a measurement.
{"formula": "LaAl2", "space_group": "Fd-3m", "property": "the elastic constants, and the bulk, shear and Young's moduli", "method": {"name": "small strains, starting from the crystal as relaxed in r²SCAN+rVV10", "program": "our DFT code", "run_in": "r²SCAN+rVV10", "as_run": ["Our DFT code strained the relaxed crystal, in r²SCAN+rVV10."], "in_general": "The cell is strained slightly along each independent direction, its atoms are relaxed, and the elastic constants are read from the stresses, in the ground state's own method and magnetic order. The moduli are Hill's means for a dense polycrystal at 0 K. They say how a perfect crystal gives at first, and nothing of when it yields or breaks. Our DFT code, VASP or ABINIT gives the forces and stresses, and our own scripts fit the constants to them. Outside our DFT code they also relax the atoms, and they correct VASP's stress for its cutoff."}, "notes": ["Our DFT code strained the relaxed crystal, in r²SCAN+rVV10."], "values": {"bulk_modulus_in_GPa": 72, "shear_modulus_in_GPa": 49, "Young's_modulus_in_GPa": 120}, "structure": {"origin_choice": 2, "cell": {"a": 8.111}, "sites": [["La", "8a", 0.125, 0.125, 0.125], ["Al", "16d", 0.5, 0.5, 0.5]], "relaxed_in": "r²SCAN+rVV10", "starting_structure": "a calculated one from the Materials Project"}, "notes_on_the_results": {"notes": ["Elastic constants in GPa (atoms relaxed under strains of about 2%): C₁₁ = 150, C₁₂ = 32.3, C₄₄ = 43.7.", "A polycrystal, by Hill's mean: bulk modulus 71.6 GPa, shear modulus 49.2 GPa, Young's modulus 120 GPa, Poisson's ratio 0.22."]}, "run_times": {"this_calculation": ["Our DFT code, r²SCAN+rVV10 relaxation in a fixed cell for the elastic constants, 2 runs (6 atoms, 12×12×12 k-mesh, 3 steps): 24 to 29 s each on 16 vCPUs."]}}